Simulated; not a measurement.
{"series": "Selective deposition: SiH₃(NiPr₂) [(diisopropylamino)silane], after BuSH [butanethiol], on two surfaces. The first is each member in turn, and the second is amorphous SiO₂ with 4.1 OH per nm²", "what_changes": "the first surface", "about": "These values are gathered from the members' own records, and the series may have further members that aren't given here. A pair of members is compared in the methods that have both. The methods disagree on it if two put it in opposite orders, each by more than any stated margin, and it's otherwise too close to tell if one is within that margin. Signs are counted likewise. A percentage is null where the mean size is within the margin. Agreement between methods doesn't show that they're right.", "quantities": [{"quantity": "the inhibitor's binding energy on the first clean surface less that on the second, in eV, which is negative where the first binds it more strongly", "methods_and_checks": ["Plane-wave PAW DFT, on periodic slabs. Learned potentials quenched any glass and proposed the poses and paths, and r²SCAN+rVV10 refined the lowest, so it gives the structures, bond lengths and charges. The other functionals' energies are single points on those structures, with hybrids only where the slab has a gap. A lower pose or path may exist, and only a few sorts of first reaction were searched. This method's transition states missed our check against measurements: r²SCAN+rVV10 put 18 of 19, mostly of small molecules on silicon and metals, lower against the gas than experiments do, and was off by 0.38 eV on average (76% of their mean size, or 3.7 decades in a rate at 250 °C), and rev-vdW-DF2 by 0.30 eV (59%). A second check judged r²SCAN+rVV10's mean errors by pass marks that we fixed beforehand. Its measurements are mostly of small molecules, and its desorptions mostly of weakly bound ones, near 200 K. The 55 free-energy barriers to desorption from metals were 22% off, mostly too high, which passes, but is no better than guessing one value for all (rev-vdW-DF2 was 30% off, mostly too low, and misses). Without Au and Ag r²SCAN+rVV10's error is 32%, which would miss. The 31 on bare oxides and graphite were 18% off, which passes (rev-vdW-DF2 was 29% off, and misses). The 20 prefactors of desorption were 1.5 decades off, mostly too high, which only just passes, but is no better than guessing one value for all. The 16 free-energy barriers to a first reaction on metals were 26% off, mostly too low, which misses (rev-vdW-DF2 was 26% off, mostly too low, and misses). The 14 free-energy barriers to a layer's decomposition on metals were 51% off, mostly too high, which misses, and is no better than guessing one value for all (rev-vdW-DF2 was 50% off, and misses). The worst was four times too high, in a perfect layer that left its fragments no free site, and 3 more layers gave no value. The 10 chances that a precursor reacts at a collision were 4.2 decades off, too high in 8, which misses, and is no better than guessing one value for all (rev-vdW-DF2 was 4.0 decades off, too high in 8, and misses). About half of those references are our estimates from the dose that saturates a face, whereas the calculation is for its best site. The 12 chances that H₂ or CH₄ reacts at a collision with a metal were 1.6 decades off, too high in 12, which passes (rev-vdW-DF2 was 1.0 decades off, too high in 10, and passes). The 43 full layers' densities were 27% off, which misses. On metals the outcome was right for 42 of 43 molecules that react on heating, and 18 of 27 that leave whole, which misses. Another 5 of its slowest cases hadn't ended. No rate was checked for a precursor of Mo, Ru or Hf, on a native oxide, or for any precursor on a layer. These are calculated steps on ideal slabs, and no forecast of whether or where a film grows, even where the methods agree. A rule that we built on such steps called 22 of 50 published cases of selective deposition rightly (44%), where always saying “no selectivity” gets 25."], "members": [{"member": "bare Cu(111)", "r²SCAN+rVV10": -0.2, "rev-vdW-DF2": -0.01, "optB88-vdW": 0.15}, {"member": "bare Mo(110)", "r²SCAN+rVV10": -1.11, "rev-vdW-DF2": -0.96, "optB88-vdW": -0.7}, {"member": "bare Ru(0001)", "r²SCAN+rVV10": -1.14, "rev-vdW-DF2": -0.87, "optB88-vdW": -0.57}, {"member": "bare W(110)", "r²SCAN+rVV10": -1.22, "rev-vdW-DF2": -0.97, "optB88-vdW": -0.68}], "agreement": {"margin": 0.05, "all methods": {"on_each_member's_sign": {"agree": 3, "disagree": 1}, "on_each_pair's_order": {"agree": 4, "disagree": 0, "too_close_to_tell": 2}}, "rev-vdW-DF2 against r²SCAN+rVV10": {"on_each_member's_sign": {"agree": 3, "disagree": 0, "too_close_to_tell": 1}, "on_each_pair's_order": {"agree": 4, "disagree": 0, "too_close_to_tell": 2}, "mean_difference": 0.215, "mean_absolute_difference_as_percent_of_the_mean_size": 23.4, "mean_absolute_difference_in_changes_between_members_as_percent_of_their_mean_size": 13.6}, "optB88-vdW against r²SCAN+rVV10": {"on_each_member's_sign": {"agree": 3, "disagree": 1}, "on_each_pair's_order": {"agree": 4, "disagree": 0, "too_close_to_tell": 2}, "mean_difference": 0.468, "mean_absolute_difference_as_percent_of_the_mean_size": 51.0, "mean_absolute_difference_in_changes_between_members_as_percent_of_their_mean_size": 25.6}}}]}